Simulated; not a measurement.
{"title": "The resistivity that dilute As adds to Rh", "method": "Plane-wave PAW DFT in our DFT code, at 570 eV with a Fermi–Dirac smearing of 0.1 eV. In a small cell of 64 sites, r²SCAN relaxed each defect from one or more shaken starts with no symmetry, and the lowest end was searched for lower electronic and magnetic states in each functional but LAK, which is run without spin, and only where r²SCAN finds no moment. A moment that gains under 0.01 eV is dropped. That form, and up to two within 0.2 eV of it, were then relaxed with their symmetry held in a large cell of 216 sites at the crystal's own lattice, which chose between them. The resistivity is that of a lone defect in the infinite metal, to all orders in the large cell's self-consistent potential (on 4×4×4 k-points), and is averaged over its equivalent sites and orientations. One at.% is one defect for each 100 of the crystal's atoms. PBEsol, RPBE and LAK take the same structure, scaled to their own volume of the crystal. It's the cold, dilute limit, with no phonons, clusters or Kondo effect, and with no spin–orbit coupling unless that is named.", "our tests": "In our r²SCAN tests on about ten symmetric defects in six good metals, a denser mesh or a smearing of 0.04 eV changed the resistivity by at most 2%, and a cell of half the size by at most 4% (or 5% for one very weak scatterer). On 28 impurities' places, about twice as many fresh starts of the same kinds found nothing lower by more than about 0.01 eV, but other kinds of start often did. The functionals' spread is no bound on the error. Where H, B, C, N, O, F, P, S, Cl or Ar stands for a host atom, it was also searched from farther off that site. That found a lower form or pair at about one site in five, as their records say. Other guests had that search only in a few roomy hosts. About 600 of the searched sites also had a wider search in VASP, which led to a still lower form or pair at about 4% of them, so some of the rest probably have one too.", "lab check": "This method passed its lab check on elemental metals. The main method differed from the measured residual resistivities of 67 solutes and vacancies, in 12 elemental metals, by 30% on average, where our limit for passing is 35%. The 6 vacancies were off by a factor of 1.6 on average (5 too high), and the 12 solutes in cobalt by a factor of 1.6 on average (11 too low). The worst was a magnetic solute, too low by a factor of 4.9 in r²SCAN, but within a quarter in three other functionals. The main method differed from 6 less certain values, among them Ru's only two, by a factor of 2.3 on average. We found no measurement for Rh, Ir or a compound.", "host": {"formula": "Rh", "structure": "fcc", "space group": "Fm-3m (225)", "a, b and c in r²SCAN, Å": [3.802, 3.802, 3.802]}, "defects": [{"defect": "As on the Rh site", "the added resistivity in the dilute limit, in µΩ·cm per at.%, as a mean over directions": {"r²SCAN": 3.72, "PBEsol": 3.79, "RPBE": 3.87, "LAK": 3.71}, "the methods' range, as % of their mean": 4, "that resistivity from the small cell, in r²SCAN": {"relaxed": 3.7, "with the host's atoms left on their sites": 3.69}, "the relaxed defect, in r²SCAN": {"nearest atoms' distances from it, Å (and those of their sites in the perfect crystal)": ["12 Rh at 2.69 (2.69)"], "largest move of a host atom, Å": 0.01, "swelling of the crystal at a fixed number of sites, Å³, from the stress": 0.9, "Bader charge, e": 0.11}, "search": {"starts": 1}}], "series": ["The resistivity of As in place of an atom in conductors for wiring", "The resistivity of foreign atoms on the Rh site of Rh"], "structures, in r²SCAN": {"crystal": {"primitive vectors, Å": [[0.0, 1.9011, 1.9011], [1.9011, 0.0, 1.9011], [1.9011, 1.9011, 0.0]], "atoms, Å": ["Rh 0 0 0"], "supercell, in primitive vectors": [[6, 0, 0], [0, 6, 0], [0, 0, 6]]}, "As on the Rh site": {"place in the crystal, Å": [0.0, 0.0, 0.0], "nearest atoms, from there": ["As 0 0 0", "Rh 1.904 1.904 0", "Rh -1.904 -1.904 0", "Rh 1.904 0 1.904", "Rh 0 -1.904 1.904", "Rh -1.904 0 -1.904", "Rh 0 1.904 -1.904", "Rh 0 1.904 1.904", "Rh -1.904 0 1.904", "Rh -1.904 1.904 0", "Rh 0 -1.904 -1.904", "Rh 1.904 0 -1.904", "Rh 1.904 -1.904 0", "Rh 0 0 3.803", "Rh 0 3.803 0", "Rh -3.803 0 0", "Rh 3.803 0 0", "Rh 0 -3.803 0", "Rh 0 0 -3.803"]}}, "run_times": ["r²SCAN relaxation of the perfect crystal in our DFT code (1 atoms): 4 s on 8 vCPUs (AMD EPYC).", "r²SCAN relaxations from several starts, without symmetry, in our DFT code (64 atoms): 1,293 s on 16 vCPUs (AMD EPYC).", "r²SCAN search for lower electronic states in our DFT code (64 atoms): 2,048 s on 16 vCPUs (Intel Xeon 6975P-C).", "PBEsol stresses of the perfect crystal, for its volume, in our DFT code (1 atoms): 6 s on 8 vCPUs (AMD EPYC).", "PBEsol search for lower electronic states in our DFT code (64 atoms): 242 s on 16 vCPUs (Intel Xeon 6975P-C).", "RPBE stresses of the perfect crystal, for its volume, in our DFT code (1 atoms): 6 s on 8 vCPUs (AMD EPYC).", "RPBE search for lower electronic states in our DFT code (64 atoms): 225 s on 16 vCPUs (AMD EPYC).", "r²SCAN relaxation in our DFT code (216 atoms): 116 s on 16 vCPUs (AMD EPYC).", "r²SCAN residual resistivity in our DFT code, 3 runs (64 to 216 atoms): 38 to 342 s each on 16 vCPUs (AMD EPYC, Intel Xeon).", "PBEsol residual resistivity in our DFT code (216 atoms): 537 s on 16 vCPUs (Intel Xeon 6975P-C).", "RPBE residual resistivity in our DFT code (216 atoms): 605 s on 16 vCPUs (Intel Xeon).", "LAK stresses of the perfect crystal, for its volume, in our DFT code (1 atoms): 7 s on 8 vCPUs (AMD EPYC).", "LAK residual resistivity in our DFT code (216 atoms): 672 s on 16 vCPUs (Intel Xeon 6975P-C).", "r²SCAN single point on the perfect supercell in our DFT code, 2 runs (64 to 216 atoms): 8 to 53 s each on 16 vCPUs (AMD EPYC).", "PBEsol single point on the perfect supercell in our DFT code (216 atoms): 42 s on 16 vCPUs (AMD EPYC).", "RPBE single point on the perfect supercell in our DFT code (216 atoms): 40 s on 16 vCPUs (AMD EPYC).", "r²SCAN stresses of the perfect crystal, for its volume, in our DFT code (1 atoms): 9 s on 8 vCPUs (AMD EPYC)."]}